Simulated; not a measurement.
{"material": "amorphous Si₈₅Y₉Al₆ oxynitride with 37% N", "nominal_atomic_percent": {"Al": 2.29, "N": 22.9, "O": 39.0, "Si": 32.39, "Y": 3.43}, "how_its_cells_were_made": "The learned potential PET-MAD-S 1.6 cooled 6 melts of about 99 atoms (starting temperature 3900 to 4300 K) at 86 to 95 K/ps, with its pressure corrected to DFT's, to 45% of their starting temperature, and then to 300 K in a few ps. VASP, in r²SCAN+rVV10 without spin, then relaxed each glass's atoms and volume at 0 K. Springs kept the hot anions from pairing. So fast a quench leaves more disorder than a real glass has, and the composition may really crystallise or unmix.", "cell": "Number 6 of 6. One cell's values scatter about the glass's.", "atoms_in_the_cell": {"Al": 3, "N": 24, "O": 39, "Si": 33, "Y": 3}, "structure": {"method": "A learned potential's quench, last relaxed in r²SCAN+rVV10 by our DFT code.", "cubic_cell_side_angstrom": 10.725, "positions_angstrom": {"Al": [[4.25, 8.62, 0.71], [1.72, 3.42, 7.5], [0.97, 1.74, 3.47]], "N": [[9.7, 3.95, 5.33], [4.85, 5.52, 5.85], [7.16, 2.64, 0.75], [1.39, 8.7, 4.82], [1.19, 5.62, 4.31], [2.75, 9.37, 1.57], [5.78, 9.24, 7.67], [7.1, 8.37, 10.01], [2.94, 8.77, 7.46], [0.35, 4.72, 7.21], [9.86, 7.21, 8.27], [1.44, 6.86, 2.26], [4.0, 10.0, 5.62], [4.23, 8.28, 9.66], [2.11, 4.23, 1.03], [3.41, 7.49, 4.53], [5.02, 4.57, 0.87], [7.13, 1.92, 8.77], [3.59, 5.17, 3.17], [7.68, 6.03, 6.46], [7.23, 0.44, 6.24], [2.25, 0.57, 10.38], [5.8, 6.23, 3.24], [9.57, 1.83, 7.14]], "O": [[5.21, 0.68, 10.48], [6.78, 4.57, 9.66], [10.24, 3.35, 0.45], [3.97, 0.62, 8.22], [8.23, 8.54, 6.39], [7.35, 9.82, 3.91], [0.41, 9.24, 0.8], [5.65, 9.37, 1.5], [2.0, 6.51, 8.14], [0.43, 5.36, 9.86], [5.65, 6.6, 8.24], [0.76, 0.82, 1.96], [1.11, 0.55, 7.97], [7.97, 4.42, 3.48], [7.61, 0.15, 0.23], [5.66, 0.98, 3.86], [8.27, 7.15, 3.38], [4.28, 3.02, 4.99], [10.12, 2.66, 3.06], [1.92, 3.31, 3.49], [7.46, 5.49, 1.31], [2.76, 1.11, 3.77], [9.82, 9.25, 3.75], [4.01, 2.51, 2.11], [10.08, 6.76, 5.69], [1.2, 2.31, 6.3], [3.38, 3.73, 7.41], [8.32, 9.0, 1.6], [4.06, 7.06, 1.32], [1.19, 2.87, 9.26], [8.08, 1.85, 4.2], [8.29, 10.29, 8.26], [1.78, 7.76, 10.2], [0.34, 0.64, 4.76], [3.79, 2.7, 10.11], [10.41, 10.05, 6.48], [5.99, 3.96, 7.25], [10.29, 0.67, 10.1], [8.57, 4.03, 7.97]], "Si": [[8.93, 3.23, 4.01], [0.03, 5.31, 5.47], [0.83, 4.01, 10.62], [6.67, 4.26, 0.53], [8.9, 7.08, 6.8], [7.41, 5.84, 2.92], [7.11, 3.59, 8.47], [1.93, 4.98, 2.78], [8.11, 1.09, 7.61], [3.7, 3.49, 0.82], [6.68, 1.43, 10.42], [2.78, 7.79, 8.86], [6.16, 5.85, 6.91], [7.27, 9.64, 7.02], [1.74, 7.25, 3.93], [4.45, 6.14, 4.34], [5.77, 8.07, 8.97], [0.27, 0.95, 6.57], [0.42, 6.08, 8.4], [1.63, 8.06, 1.09], [3.45, 2.59, 3.64], [3.8, 1.09, 9.77], [8.39, 8.76, 3.22], [7.05, 0.64, 4.55], [0.06, 9.72, 4.94], [7.03, 9.34, 0.64], [0.93, 1.16, 9.42], [1.57, 10.5, 1.02], [9.7, 3.53, 6.96], [2.91, 8.7, 5.72], [4.23, 9.97, 7.31], [4.5, 3.93, 6.32], [4.69, 5.78, 1.98]], "Y": [[9.46, 8.97, 9.67], [9.32, 1.67, 1.17], [4.25, 10.2, 3.47]]}}, "density": {"method": "The volume that VASP's r²SCAN+rVV10 gave after the learned potential's quench.", "known_error": "It was 4% from the measured density (root mean square) in 45 oxide glasses and dense films.", "g_per_cm3": 3.01}, "thermal_conductivity": {"method": "Calculated by the harmonic theory of Allen and Feldman, in r²SCAN+rVV10 without spin, by our plane-wave PAW DFT code. That relaxed the cell's atoms again at its volume, to 0.003 eV/Å, and found its force constants by perturbation theory, at 500 eV and Γ. They were interpolated to 4×4×4 wavevectors, with the long-ranged forces of the Born charges. A mode's diffusivity sums its couplings to the others by the heat flux, and we gave that sum's delta function a Gaussian's standard deviation of 1.6 meV, which is four spacings of the lower half of the modes. The modes have Bose–Einstein statistics, and the structure is frozen at every temperature. Anharmonicity, the long free paths of sound waves, any electrons' heat and a film's interfaces are left out.", "known_error": "It usually reads low, and it failed its check on films. For about 55 bulk oxide glasses at room temperature, it gave a median 0.8 of the measured value, and 0.65 to 1.1 for eight in ten. About a quarter of those were measured as diffusivities, which we multiplied by our own heat capacities. For 19 oxide and nitride films the median was 0.8 too, but that range was 0.5 to 1.6, and it predicted the changes between one laboratory's films no better than assuming none. In–Zn and In–Ga–Zn oxides read 0.45 to 0.75, and no oxide of Hf or Zr could be checked. Other temperatures are nearly unchecked, and the cold values can be much lower still, as Si₃N₄'s was at 100 K.", "at_300_k_w_per_m_k": 1.13, "along_x_y_and_z_at_300_k_w_per_m_k": [1.03, 1.21, 1.14], "by_temperature_w_per_m_k": {"100 K": 0.472, "150 K": 0.713, "200 K": 0.892, "250 K": 1.03, "300 K": 1.13, "400 K": 1.27, "500 K": 1.35, "600 K": 1.4}}, "dielectric_response": {"method": "Perturbation theory in r²SCAN+rVV10 by our DFT code, on a shifted 2×2×2 mesh, with the ions' part from the harmonic modes at Γ. One soft mode can dominate that part in a cell.", "known_error": "These weren't themselves checked against measurements. In 356 oxide cells both constants were a median 2% above those of a method in VASP, whose static constant erred by about 25% against measured oxides. That one was 1.6 to 1.8 times too high for five of nine films with much La or Zr, and only 0.4 to 0.6 of the four highest measured constants, those of Nb₂O₅, SrTa₂O₆, LaLuO₃ and a bismuth borate.", "electronic_dielectric_constant": 3.15, "static_dielectric_constant": 7.59, "mean_born_charges_e": {"Al": 2.87, "N": -2.21, "O": -1.89, "Si": 3.25, "Y": 3.7}}, "run_times": ["r²SCAN+rVV10 relaxation, perturbation theory with a field and Allen–Feldman sums in our DFT code (102 atoms): 378 s on 16 vCPUs (AMD EPYC)."]}